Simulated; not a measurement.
{"what": "Modifying a surface, as before an etch: H replaced by Cl, on Ge(111), with one H on each top Ge atom", "coverage": "1 exchange in the cell, which is 0.8 per nm², or 1/9 for each (1×1) cell of the unreconstructed face", "series": "The coverage changes, through 1, 3, 6 and 9 in the cell.", "method": "Plane-wave PAW DFT in our DFT code, with a smooth cutoff centred on 570 eV, a Γ-centred 3×3 mesh, a dipole correction, and Gaussian smearing of 0.02 eV, extrapolated to zero. Slabs and gases were relaxed in r²SCAN+rVV10. RPBE, rev-vdW-DF2 and HSE06 are single points on the r²SCAN+rVV10 structures and lattice, and of those only rev-vdW-DF2 has dispersion. The cell keeps the untreated lattice, so a modified layer can be strained. Energies have no zero-point, thermal or spin–orbit terms, and none is a barrier. Each slab's energy had a search for lower electronic states, spin-polarised ones included (a lighter one in HSE06). Each gas is the lowest of a few shapes, in each functional's own lowest spin, which needn't be the measured ground state.", "starting_surface": "Ge₅₄H₁₈, over 124.7 Å². The slab was cut from the bulk crystal, with 3 bilayers and an H-capped back. The lowest bilayer and its H are held.", "search": "Basin hopping with short anneals, on the learned potentials PET-MAD-XS and PET-MAD-S (1.6), which have no spin, tried 5,321 structures, with the added atoms on the surface, in its bonds and beneath it. The lowest structures on like materials and with other added elements were also tried here, first on a learned potential. The surface's own atoms could move, but none was added or lost beyond the exchange, which fixes only the net composition. A structure didn't count if a molecule had come off (but for a hydride that hydrogen bonds hold), if two like added atoms had bonded, if one lay among the held atoms, or if it stood over 6 Å above the starting top. DFT calculated 2 of them and relaxed 1, with PET-MAD-S choosing the optimiser's steps. The lowest in this cell needn't be the real surface's form, nor one that it can reach.", "known_errors": "This kind's check against measurements passed for structures, and missed for energies and levels. In r²SCAN+rVV10, 25 bond lengths of adatoms on metals, Si and Ge were off by a mean 1.3% (0.03 Å), and the commonest site was right in all 30 layers, though for I on Ni(100) the lowest structure was a rebuilt one, and not the measured overlayer. It overbound H, O, Cl and I on metals by a mean 12% of the bond to the free atom (0.41 eV in 14 cases, against a mark of 8%), and by 28% in the four with a halogen. On those 14, rev-vdW-DF2 erred by 12% and RPBE by 5%. They take the lowest calculated coverage, which can be below the measured one. In r²SCAN+rVV10, eight changes of a work function, ionisation energy or electron affinity were off by a mean 38% (0.51 eV, against a mark of 25%), and 11 of 12 measured signs were right. The largest error was 87% (2.6 eV), for O on diamond, where the search found a rebuilt layer that the real surface needn't have. No binding energy was checked on a semiconductor. Against nine measured enthalpies of reactions among main-group gases, the bare electronic energies were off by a mean 2% (0.16 eV) in r²SCAN+rVV10, 8% in RPBE, 5% in rev-vdW-DF2 and 2% in HSE06. Against four of tungsten's fluorides, which also lack spin–orbit coupling, r²SCAN+rVV10 overbound by a mean 7% (0.9 eV). Removal energies haven't been checked against measurements, and aren't etch rates. They can jump by several eV between coverages, with how well the hole heals. Of about 1,600 whose remaining atoms another calculation also reached, a fifth were over 10% lower with the rest in its lowest known form. RPBE's removal energies can be far below the others'. In one test each on Si, TiN and HfO₂, relaxing the slabs in RPBE at its own volume raised them by 1, 5 and 19% (up to 0.65 eV), which closed under a fifth of that difference. A second search, twice as hard and from another seed, ended over 0.05 eV a cell above or below the first in 3 of 78 plain overlayers, and in 33 of 76 rebuilt layers. Those 33 differed by a median 3% of the mean reaction energy (0.04 eV), and four by over 10%. On the same structures and one k-point, VASP differed from our DFT code by a mean 0.7% in both 173 reaction energies (0.01 eV) and 100 removal energies (0.03 eV).", "lowest_structure_in_r²SCAN+rVV10": "The added atoms lie on the surface, and break none of its back bonds.", "reaction_energies_eV (negative is downhill)": [{"reaction": "H(surface) + HCl(g) → Cl(surface) + H₂(g)", "mean_from_the_starting_surface": {"r²SCAN+rVV10": -0.75, "RPBE": -0.58, "rev-vdW-DF2": -0.78, "HSE06": -0.55}, "methods_on_its_sign": "they agree"}, {"reaction": "H(surface) + 1/2 Cl₂(g) → Cl(surface) + 1/2 H₂(g)", "mean_from_the_starting_surface": {"r²SCAN+rVV10": -1.71, "RPBE": -1.49, "rev-vdW-DF2": -1.64, "HSE06": -1.53}, "methods_on_its_sign": "they agree"}], "taking_off_an_atom": {"about": "The energy to take one atom of the surface into the gas, alone or with ligands from within 5 Å. PET-MAD-S ranked up to 12 unlike atoms that have enough within that reach, mostly with only their own and the nearest others, and DFT relaxed what the easiest of those left behind. That had no further search, so each value is an upper bound on its reaction's energy in this cell. A lone atom was taken from a modified site. Bonds and moves are net changes, since a like atom can drop into the hole. Only these products were tried.", "from_this_surface": [{"leaves_as": "GeCl(g)", "its_unpaired_electrons_in_r²SCAN+rVV10": 1, "energy_eV": {"r²SCAN+rVV10": 5.02, "RPBE": 3.47, "rev-vdW-DF2": 4.13, "HSE06": 4.81}, "methods_on_the_sign": "they agree", "bonds_cut": {"Ge–Ge": 3}, "its_ligands": "It had 1 of its 1 ligand already.", "atoms_tried": 3, "largest_move_of_the_rest_Å": 0.21, "doubts": ["Some of these results are doubtful; see the notes after them."], "notes_on_the_results": {"doubts": ["It has little or no gap in r²SCAN+rVV10, and the mesh was chosen for a slab with one."]}}], "from_the_starting_surface": [{"leaves_as": "GeH(g)", "its_unpaired_electrons_in_r²SCAN+rVV10": 1, "energy_eV": {"r²SCAN+rVV10": 5.63, "RPBE": 4.2, "rev-vdW-DF2": 4.74, "HSE06": 5.51}, "methods_on_the_sign": "they agree", "bonds_cut": {"Ge–Ge": 3}, "its_ligands": "It had 1 of its 1 ligand already.", "atoms_tried": 2, "largest_move_of_the_rest_Å": 0.19, "doubts": ["Some of these results are doubtful; see the notes after them."], "notes_on_the_results": {"doubts": ["It has little or no gap in r²SCAN+rVV10, and the mesh was chosen for a slab with one."]}}]}, "the_modified_layer": {"about": "All in r²SCAN+rVV10, as means over each group. For the surface's own atoms, two numbers are the values before and after the modification. Bonds are judged by distance. A back bond joins two of the starting surface's atoms, other than H and terminal groups, and counts as broken once it's 25% longer or another atom has gone into it. ICOHP (more negative for a stronger covalent bond, and not a bond energy) and the bond order ICOBI come from our DFT code's own, still provisional projection, and compare only between bonds of the same elements. Bader's charges are left out where their basins are in doubt. Löwdin's depend on the projection, and show only trends.", "added_atoms": [{"atoms": "1 Cl, bonded to 1 Ge", "height_over_those_Å": 2.2, "Bader_charge_e": -0.58, "Löwdin_charge_e": -0.28, "Cl–Ge": {"length_Å": 2.201, "ICOHP_eV": -5.84, "ICOBI": 0.83}}], "lowest_and_highest_added_atom_over_the_starting_top_Å": [0.58, 0.58], "mean_distance_to_the_nearest_like_added_atom_Å": {"Cl": 12.0}, "the_surface's_atoms": [{"atoms": "1 Ge, bonded to 1 Cl of the added atoms", "rise_Å": -0.08, "Bader_charge_e": [0.31, 0.45], "change_of_Löwdin_charge_e": 0.22, "back_bonds_an_atom": {"before": 3.0, "kept": 3.0}, "kept_back_bonds": {"to": "Ge", "length_Å": [2.438, 2.441], "ICOHP_eV": [-5.29, -5.29], "ICOBI": [0.904, 0.871]}}], "broken_back_bonds_in_the_cell": 0}, "levels_eV": {"about": "The edges are the highest filled and lowest empty levels on the mesh, from the vacuum over the top face. The whole slab's are often states of its untreated back, so the upper half's take only levels with a third or more of their weight above about the starting slab's middle, and can jump by 1 eV or more as a level crosses that share. They are a thin slab's, which may be surface states, and aren't the bulk's ionisation energy or electron affinity.", "edges": {"r²SCAN+rVV10": {"before": {"whole_slab": [-4.54, -3.73], "upper_half": [-4.54, -3.73]}, "after": {"whole_slab": [-4.84, -4.04], "upper_half": [-4.84, -4.04]}}, "HSE06": {"before": {"whole_slab": [-4.7, -3.52], "upper_half": [-4.7, -3.52]}, "after": {"whole_slab": [-5.01, -3.84], "upper_half": [-5.01, -3.84]}}}, "rise_of_the_vacuum_level_over_the_held_atoms'_potential": {"r²SCAN+rVV10": 0.31, "RPBE": 0.3, "rev-vdW-DF2": 0.3, "HSE06": 0.32}}, "other_structures": {"others_that_r²SCAN+rVV10_relaxed_to_within_0.01_to_0.2_eV_a_cell": 0}, "structure": {"about": "Relaxed in r²SCAN+rVV10, in Cartesian Å, and without its 45 deepest atoms.", "cell": [[12.0, 0.0, 0.0], [-6.0, 10.392, 0.0], [0.0, 0.0, 30.0]], "added": ["Cl 0.00 6.93 12.95"], "others": ["H 10.00 3.46 12.38", "H 2.00 3.46 12.38", "H 2.00 10.39 12.38", "H 8.00 6.93 12.38", "H -2.00 10.39 12.38", "H 4.00 6.93 12.38", "H 6.00 10.39 12.38", "H 6.00 3.46 12.38", "Ge 4.00 6.92 10.84", "Ge 8.00 0.01 10.84", "Ge 9.99 3.46 10.84", "Ge 4.00 0.01 10.84", "Ge 2.01 3.46 10.84", "Ge 8.00 6.92 10.84", "Ge 6.00 10.39 10.84", "Ge 6.00 3.46 10.84", "Ge 0.00 6.93 10.75", "Ge 6.00 8.08 10.05", "Ge 10.00 1.15 10.05", "Ge 2.00 1.15 10.05", "Ge 4.00 4.62 10.05", "Ge 6.00 1.15 10.05", "Ge 8.00 4.62 10.05", "Ge 2.02 8.10 10.05", "Ge 0.00 4.59 10.05", "Ge -2.02 8.10 10.05"]}, "second_search": {"method": "A random sample of series was searched again, twice as hard and from another seed, with the same DFT. The rest of this record is the first search's.", "lowest_structure_in_r²SCAN+rVV10": "The added atoms lie on the surface, and break none of its back bonds.", "mean_energy_of H(surface) + HCl(g) → Cl(surface) + H₂(g), eV": {"r²SCAN+rVV10": -0.75, "RPBE": -0.58, "rev-vdW-DF2": -0.78}, "rise_of_the_vacuum_level_eV": {"r²SCAN+rVV10": 0.31, "RPBE": 0.3, "rev-vdW-DF2": 0.3}}, "run_times": ["r²SCAN+rVV10 relaxation of the starting surface in our DFT code, with other functionals' single points (72 atoms): 608 s on 16 vCPUs (AMD EPYC).", "r²SCAN+rVV10 relaxations of a gas in our DFT code, with other functionals' single points, 5 runs (2 atoms): 29 to 582 s each on 8 vCPUs (AMD EPYC).", "relaxations with the treatment undone, on the learned potential PET-MAD-S (1.6): 71 s on 16 vCPUs (Intel Xeon).", "r²SCAN+rVV10 relaxations of the surfaces that products leave behind, in our DFT code, with other functionals' single points, 2 runs (70 atoms): 3,005 to 6,145 s each on 16 vCPUs (AMD EPYC, Intel Xeon).", "HSE06 single points in our DFT code, from r²SCAN+rVV10's states (70 atoms): 98 s on one H200.", "a look for atoms to remove, on the learned potential PET-MAD-S (1.6), 2 runs: 18 to 20 s each on 16 vCPUs (AMD EPYC 9755, Intel Xeon).", "basin hopping on the learned potentials PET-MAD-XS and PET-MAD-S (1.6), 4 runs (72 atoms): 671 to 1,742 s each on 16 vCPUs (AMD EPYC, Intel Xeon).", "r²SCAN+rVV10 relaxations of a coverage's candidates in our DFT code, with other functionals' single points, 2 runs (72 atoms): 1,292 to 4,762 s each on 16 vCPUs (Intel Xeon).", "relaxations with a learned potential, and not DFT, 3 runs (72 atoms): 1 s each on one shared H100.", "HSE06 single points in our DFT code, from r²SCAN+rVV10's states (70 atoms): 103 s on one H100."]}